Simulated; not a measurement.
{"formula": "Y3Mg3ZnAl2", "space_group": "P-62m", "property": "orbital make-up of the electronic states", "method": {"name": "r²SCAN, with Löwdin's projections of the states", "program": "our DFT code", "known_error": "In our tests on 61 crystals, our DFT code and VASP agreed within 0.05 eV on a centre and 1 point on a share nine times in ten, but another choice of orbitals often changes a share by 10 to 60% of itself, and typically moves a centre by 0.1 eV, or by 0.3 for an early metal's d and 0.7 for a metal's p."}, "notes": ["Our DFT code projects the states on free atoms' orbitals, made orthogonal by Löwdin's method, and our own script averages over energy, so counts and shares are approximate.", "A shell's centre is the mean energy of the middle 80% of its filled states, over all its element's atoms, and its marks are the means around their 10% and 90% points. Its count includes its share of the bonds, so a formally empty shell has one too.", "In our tests against measurement (in arXiv:1505.05245 and arXiv:2007.11150), r²SCAN put the d states of Zn and Cd 1.6 to 3.2 eV too high.", "Energies are from the Fermi level, and states are counted down to −17 eV. A shell may have gaps between its marks, so its centre is a mean and needn't be a level. Weight in a distant band can pull a mark far out, and the centre too.", "Densities of states are of both spins, and are converged to about 5%, except beside narrow peaks and in dips. Those at the Fermi level are averaged over about 0.1 eV, so beside a steep edge they take in its tail.", "The rest of the states lies in shells that aren't named, such as most elements' outer s, or in no orbital, as between the atoms. Most metals' empty p shells aren't projected on, so their neighbours' counts and shares take in part of that weight.", "The d shell of Y is wide enough to take in part of the neighbours' states, so its weight in the filled states and at the Fermi level can be too high."], "values": {"filled_shells": {"Y 4d": {"electrons_per_atom": 2.3, "centre_eV": -1.42, "lower_mark_eV": -4.3, "upper_mark_eV": -0.3}, "Zn 3d": {"electrons_per_atom": 10.0, "centre_eV": -7.26, "lower_mark_eV": -7.3, "upper_mark_eV": -7.2}, "Al 3p": {"electrons_per_atom": 2.9, "centre_eV": -1.53, "lower_mark_eV": -3.5, "upper_mark_eV": -0.4}}, "states_at_the_fermi_level_per_eV_per_atom": 0.47, "mean_states_per_eV_per_atom_in_ranges_from_the_fermi_level": {"−1.5 to 0 eV": 0.71, "−0.3 to 0 eV": 0.5, "0 to 0.3 eV": 0.32, "0 to 1.5 eV": 0.54}, "shares_at_the_fermi_level_percent": {"Y 4d": 52, "Al 3p": 23, "the rest": 25}, "states_at_the_fermi_level_per_eV_per_atom_of_its_element": {"Y 4d": 0.72, "Zn 3d": 0.004, "Al 3p": 0.49}}, "structure": {"cell": {"a": 7.383, "c": 4.44}, "sites": [["Y", "3f", 0.42, 0, 0], ["Mg", "3g", 0.76, 0, 0.5], ["Zn", "1a", 0, 0, 0], ["Al", "2d", "1/3", "2/3", 0.5]], "relaxed_in": "r²SCAN", "starting_structure": "a calculated one from the Open Quantum Materials Database"}, "ground_state": {"method": "r²SCAN", "program": "our DFT code", "energy_above_hull_meV_per_atom": 0, "magnetic_order": "none"}, "notes_on_the_results": {"notes": ["Within 1.5 eV of the Fermi level the density of states, per eV and atom and averaged over about 0.1 eV, is highest (1.22) at −0.70 eV. It stays above half of that from −0.97 to −0.28 eV. Within 1.5 eV of the Fermi level it is lowest (0.25) at +0.25 eV."]}, "run_times": {"this_property": ["Our DFT code, r²SCAN single point with density of states (9 atoms, 288 k-points, 1,815-point k-mesh for the density of states): 20 s on 16 vCPUs (AMD EPYC)."]}}